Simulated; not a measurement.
{"formula": "SrPa2N4", "space_group": "Cmcm", "property": "relaxed structure and formation energy", "method": {"name": "r²SCAN", "program": "dft", "known_error": "On compounds of Pa to Cm in our tests, with or without rVV10, it missed over 50 measured formation enthalpies by 0.07 to 0.08 eV per atom and 147 volumes by 2.2% on average. Its competing phases and elements may have used any of our builds. Put on one zero, their energies agreed within 0.13 meV per atom in nine of ten, but about one magnetic run in fifty ended in another state."}, "notes": ["A learned potential took the relaxation's first steps, and DFT finished it. No distortion of lower symmetry was looked for, except any that an order of spins or orbitals brings, so the crystal may be unstable against one.", "The values with spin–orbit coupling rest on a further run, with no atom moved. All the others leave it out. With Pa to Cm we haven't tested the coupling's effect on the formation energy against measurement, and it can differ much between functionals and between programs.", "The hull is built from a list of measured and predicted phases of these elements, in the same method. Most of those were relaxed by a learned potential and then loosely by DFT, which in a few left the potential's cell as it was.", "In our tests the cohesive energies of Th to Cm missed by up to 1 eV per atom.", "A label such as N1 counts that element's sites, in the structure's order.", "The formation energy is relative to fcc Sr (ferromagnetic in r²SCAN, unlike the real metal; the moments lower that metal by about 8 meV per Sr atom), tetragonal Pa and N₂ molecules.", "Few compounds of Pa have been made, so a missing competing phase is likelier than usual.", "Protactinium has no stable isotope, so this crystal is radioactive.", "The gap in r²SCAN is typically 20 to 30% too narrow, by our tests.", "With spin–orbit coupling a gap in r²SCAN is usually too narrow, so it needn't be nearer the real one than the gap without."], "values": {"formation_energy_eV_per_atom": -1.703, "energy_above_hull_meV_per_atom": 67, "cohesive_energy_eV_per_atom": 6.52, "band_gap_eV": 1.14, "gap_is_direct": true, "least_direct_gap_eV": 1.14, "density_g_per_cm3": 8.85, "volume_Å3_per_atom": 16.23, "magnetic_order": "none", "formation_energy_with_spin_orbit_eV_per_atom": -1.728, "band_gap_with_spin_orbit_eV": 0.97, "least_direct_gap_with_spin_orbit_eV": 0.97, "dimensions_of_bonding": 3, "is_polar": false, "nearest_neighbours_Å": {"Pa–N": 2.17, "Sr–N": 2.57}, "neighbours": {"Sr": "8 N (2 at 2.57, 4 at 2.91 and 2 at 3.01 Å, the nearest two 87° apart)", "Pa": "6 N at 2.17 to 2.49 Å and 5 Pa (1 at 3.50, 2 at 3.55 and 2 at 3.58 Å) [PaN₆ octahedron, uneven bonds, angles 76 to 101°]", "N1": "4 Pa at 2.49 Å and 2 Sr at 3.01 Å", "N2": "2 Pa at 2.17 Å (130° apart) and 2 Sr at 2.57 Å", "N3": "3 Pa (1 at 2.23 and 2 at 2.31 Å) and 2 Sr at 2.91 Å"}, "shortest_distances_of_other_pairs_Å": {"Sr–Sr": 3.55, "Sr–Pa": 3.61}, "lowest_mixture_of_other_formulas": [{"formula": "Sr2PaN3", "space_group": "Fddd", "share_of_atoms": 0.429, "formation_energy_eV_per_atom": -1.497, "structure_is_from": "Alexandria"}, {"formula": "Pa7N12", "space_group": "R-3", "share_of_atoms": 0.399, "formation_energy_eV_per_atom": -1.9, "structure_is_by_analogy": true}, {"formula": "Pa16N25", "space_group": "R3", "share_of_atoms": 0.172, "formation_energy_eV_per_atom": -1.964, "structure_is_by_analogy": true}], "energy_above_that_mixture_meV_per_atom": 35}, "structure": {"cell": {"a": 3.547, "b": 11.594, "c": 11.05}, "sites": [["Sr", "4c", 0, 0.104, 0.25], ["Pa", "8f", 0, 0.3653, 0.0717], ["N", "4a", 0, 0, 0], ["N", "4c", 0, 0.4437, 0.25], ["N", "8f", 0, 0.2595, 0.5974]], "relaxed_in": "r²SCAN", "before_relaxation": {"source": "a calculated one from the Alexandria database", "space_group": "Cmcm", "cell": {"a": 3.565, "b": 11.637, "c": 11.09}, "sites": [["Sr", "4c", 0, 0.1033, 0.25], ["Pa", "8f", 0, 0.3653, 0.0715], ["N", "4a", 0, 0, 0], ["N", "4c", 0, 0.4441, 0.25], ["N", "8f", 0, 0.2581, 0.597]]}}, "notes_on_the_results": {"notes": ["Through its 8 N, Sr shares faces with 2 Sr, edges with 10 Pa, and corners with 2 Sr and 4 Pa. Through its 6 N, Pa shares edges with 5 Sr and 5 Pa, and corners with 2 Sr and 3 Pa (Pa–N–Pa 130 to 180°).", "The crystal lies 67 meV per atom above another structure of this formula, one built by analogy with a form of BaPa₂N₄, in space group Fd-3m. That structure has a formation energy of −1.770 eV per atom and 18.1 Å³ per atom, and is listed with 14 atoms in its primitive cell. On its own mesh of k-points, that structure's gap is 2.7 eV in r²SCAN.", "The relaxed crystal is itself among the listed phases, one from Alexandria.", "No moments survive from a start with parallel spins.", "The band gap is direct, at the zone-boundary point k = (0, 1, 0). Here k is in the reciprocal axes of the conventional cell."]}, "run_times": {"relaxation_and_ground_state": ["The learned potential PET-MAD, first guess at the structure, which DFT may not use (14 atoms): 18 s on 4 vCPUs (Intel Xeon).", "r²SCAN single point, 3 runs (14 atoms): from 7 s (24 k-points) to 18 s (192 k-points) on 4 vCPUs (AMD EPYC), summing to 37 s.", "r²SCAN relaxation (14 atoms, 80 k-points, 6 steps): 11 s on 16 vCPUs (AMD EPYC).", "r²SCAN single point with band energies (14 atoms, 48 k-points, bands at 70 k-points): 9 s on 16 vCPUs (AMD EPYC).", "r²SCAN single point with band energies (14 atoms, 48 k-points, bands at 15 k-points): 11 s on 4 vCPUs (AMD EPYC).", "r²SCAN+SOC single point with band energies, 2 runs (14 atoms, 24 k-points): 9 s (bands at 8 k-points) and 15 s (with a search for the band edges over many further k-points) on 16 vCPUs (AMD EPYC).", "Together these used 16 vCPU-minutes."]}}